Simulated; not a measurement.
{"film": "amorphous SiOCN with 11% H", "guest": "Tl", "method": "Plane-wave PAW DFT in our DFT code, at Γ, in fixed periodic cells with one added atom of the guest. Many starts were proposed by a learned potential, and r²SCAN found every structure here, with a cutoff of 330 eV, coarse grids and a held total spin. Energies are single points at those structures, with a free spin and the program's search for lower electronic states, in r²SCAN, r²SCAN+rVV10 and PBEsol at 570 eV, and in HSE06 and DD-PBE0 at 510 eV. (The cutoffs are smooth, and the program's warnings quote their upper ends, 10% higher.) Another method may prefer another site, spin or path than r²SCAN's. DD-PBE0 is PBE0 with 1/ε∞ of exact exchange, here 0.36. A full shell with a wide gap was tested for a magnetic state only in r²SCAN. There is no spin–orbit coupling, and no thermal or zero-point term. A cell's highest filled and lowest empty Kohn–Sham levels are given where they lie at the guest, shifted for its images, which can put them outside the gap.", "cells": "The film is modelled by 5 periodic cells, with no surface, which were chosen from 12 for a low energy and a wide gap. Each was built from chosen groups, with no dangling bond, by Wooten, Winer and Weaire's bond switching on our own rough springs, at a chosen 2.25 g/cm³, so its chemistry is assumed, and a deposited film has more defects. The learned potential PET-MAD-S 1.6 then relaxed each, with or without a brief anneal, and kept whichever of 40 or more local disturbances lowered it, and r²SCAN+rVV10 relaxed it to zero stress. This record uses 3 of them.", "check_against_measurements": "We found no measured energy of solution or charge level to check these against. Ten ions' bonds in silica, two silicate glasses and As₂Se₃ were a mean of 3.7% from those in X-ray absorption, and mostly too long, which missed our mark of 3%. The measured ions have compensating charges nearby, which these lack, and six are in a glass of another composition.", "known_errors": "Cells scatter by a median 0.14 eV, and in 10 trials another seed's first search moved the stablest energy by a mean of 0.15 eV (each about 6% of a typical one), and at worst by 0.65 eV. In cells four times as large, 9 energies at charge +1 moved by a mean of 0.02 eV (about 1%), 16 at +2 by 0.10 eV (2%), and 10 at higher charges by 0.25 eV (5%), and at worst by 0.53 eV. About a tenth of charged sites have a potential that is centred away from the guest, and can be further off. VASP's r²SCAN, at the same structures, differed from 21 energies of solution by a mean of 0.04 eV (1.5%). A search twice as hard found a site over 0.1 eV lower for 16 of 81 charges, and ended that much higher for 3. Real films have rarer and deeper sites, and other defects, than a few small cells do, and their density may differ.", "film_alone": {"atoms_in_a_cell": {"Si": 40, "O": 40, "N": 18, "C": 10, "H": 14}, "density_g_per_cm3": 2.35, "r²SCAN_permittivity_at_Γ_as_a_median_of_three_cells": {"static": 4.79, "optical": 2.75}, "gap_at_Γ_eV": {"r²SCAN": 4.75, "r²SCAN+rVV10": 4.66, "PBEsol": 4.15, "HSE06": 5.63, "DD-PBE0": 7.36}}, "definitions": "An energy of solution is that of moving one atom from its own crystal (hcp Tl, relaxed in each semilocal method on a dense mesh), or from the vacuum, to the lowest site found in a cell. Any electrons go to or from the middle of that method's gap. A real contact sets another Fermi level, and each eV higher adds the charge × 1 eV, so a negative energy needn't mean that the metal dissolves. A charge is the whole cell's, and needn't be the guest's oxidation state. Its images are corrected by Kumagai and Oba's scheme. Charges from 0 to +3 were tried. A learned potential relaxed over 100 starts in a cell, in its voids and its bonds, and at each charge r²SCAN relaxed the lowest few and some others. In cell 3 r²SCAN also started from low sites found there for In. The guest replaces no atom, so a slow reaction with the film could end lower. A charge has values only if r²SCAN leaves no loose electron, hole or spin in the film in at least half of the cells, though the film's own bonds may take up or give a pair of electrons. A level under 0 or over the gap lies in a band. Two of the film's atoms count as bonded up to 0.33 Å over their covalent radii's sum, unless both are Si, Ge, B or P and they share two or more N, O or C neighbours. A bond is listed as broken or made only if their distance also changes by over 0.5 Å, and a metal's contacts with metals, Si or Ge aren't listed.", "stablest_charge_at_mid-gap": {"r²SCAN": "+1", "r²SCAN+rVV10": "+1", "PBEsol": "+1", "HSE06": "+1", "DD-PBE0": "+1"}, "its_mean_energy_of_solution_eV": {"from_its_crystal": {"r²SCAN": 0.51, "r²SCAN+rVV10": 0.36, "PBEsol": 0.69}, "from_the_free_atom": {"r²SCAN": -1.57, "r²SCAN+rVV10": -1.99, "PBEsol": -1.7, "HSE06": -1.5, "DD-PBE0": -1.59}}, "references'_moments_μB": {"the_free_atom": 1.0}, "mean_charge_levels_over_the_valence_edge_eV": {"r²SCAN": {"+3/+1": -0.07, "+1/0": 3.24}, "r²SCAN+rVV10": {"+3/+1": -0.07, "+1/0": 3.21}, "PBEsol": {"+3/+1": -0.16, "+1/0": 2.95}, "HSE06": {"+3/+1": 0.64, "+1/0": 3.94}, "DD-PBE0": {"+3/+1": 1.58, "+1/0": 4.88}}, "methods_agree_on": {"the_stablest_charge": true, "the_sign_from_its_crystal": true, "the_sign_from_the_free_atom": true}, "by_charge": {"0": {"mean_from_its_crystal_eV": {"r²SCAN": 1.37, "r²SCAN+rVV10": 1.25, "PBEsol": 1.56}, "mean_from_the_free_atom_eV": {"r²SCAN": -0.71, "r²SCAN+rVV10": -1.11, "PBEsol": -0.83, "HSE06": -0.38, "DD-PBE0": -0.39}, "r²SCAN_lowest_sites": {"cell 1": {"from_its_crystal_eV": 1.56, "film's_bonds_changed": "none", "neighbours_Å": "O 2.69", "guest's_Bader_charge_e": 0.34, "cell's_moment_μB": 1.0, "guest's_Hirshfeld_moment_μB": 0.44, "atoms_within_3.6_Å_of_the_guest_xyz": "O 1.80 -1.89 0.66; O -1.14 2.80 -0.85; Si 2.16 -0.98 2.06; O -1.70 -0.21 2.68; N 1.36 2.60 -1.26; H -2.75 -1.30 -1.47; Si -0.14 2.67 -2.16; H 0.09 0.55 -3.47; H -1.57 0.90 -3.06"}, "cell 2": {"from_its_crystal_eV": 1.38, "film's_bonds_changed": "none", "neighbours_Å": "none (the nearest is O at 2.79)", "guest's_Bader_charge_e": 0.84, "cell's_moment_μB": 1.0, "lowest_empty_level": {"over_the_film's_valence_edge_eV": 3.82, "share_on_the_guest": 0.53}, "atoms_within_3.6_Å_of_the_guest_xyz": "O 2.69 -0.70 -0.15; O 0.40 2.79 -0.73; O -1.99 2.10 -0.72; N -0.82 -2.43 -1.56; O -2.92 0.34 0.98; O -0.77 -0.28 -3.29; O 1.67 -1.87 -2.44; Si 0.84 -3.01 -1.60; Si -0.99 2.97 -1.64"}, "cell 3": {"from_its_crystal_eV": 1.17, "film's_bonds_changed": {"broken": {"Si–C": 1}}, "neighbours_Å": "C 2.29, Si 2.70", "guest's_Bader_charge_e": 0.47, "cell's_moment_μB": 1.0, "guest's_Hirshfeld_moment_μB": 0.44, "highest_filled_level": {"over_the_film's_valence_edge_eV": 1.98, "share_on_the_guest": 0.39}, "lowest_empty_level": {"over_the_film's_valence_edge_eV": 3.19, "share_on_the_guest": 0.39}, "atoms_within_3.6_Å_of_the_guest_xyz": "C -0.26 -0.03 -2.27; Si -0.45 2.38 1.20; H -0.88 0.85 -2.42; H -0.76 -0.94 -2.59; O -2.49 -1.35 1.19; O 2.58 0.23 -1.87; Si 1.37 0.20 -3.01; O -0.27 1.87 2.78; H 0.24 -2.71 2.01; O -2.19 2.39 -1.46; O 1.29 -0.27 3.35"}}}, "+1": {"mean_from_its_crystal_eV": {"r²SCAN": 0.51, "r²SCAN+rVV10": 0.36, "PBEsol": 0.69}, "mean_from_the_free_atom_eV": {"r²SCAN": -1.57, "r²SCAN+rVV10": -1.99, "PBEsol": -1.7, "HSE06": -1.5, "DD-PBE0": -1.59}, "r²SCAN_lowest_sites": {"cell 1": {"from_its_crystal_eV": 0.6, "charge_correction_in_that_eV": 0.35, "film's_bonds_changed": "none", "neighbours_Å": "none (the nearest is O at 2.76)", "guest's_Bader_charge_e": 0.86, "cell's_moment_μB": 0, "atoms_within_3.6_Å_of_the_guest_xyz": "O -0.05 2.76 0.15; O -0.08 1.32 2.47; O -2.13 1.70 -0.75; H -1.19 -2.48 0.78; O 2.74 0.60 -0.83; O 1.17 -0.04 -2.83; H -2.55 -1.41 1.24; C -1.96 -2.29 1.54; Si 2.31 1.00 -2.37; Si -1.45 3.17 -0.58"}, "cell 2": {"from_its_crystal_eV": 0.37, "charge_correction_in_that_eV": 0.35, "film's_bonds_changed": "none", "neighbours_Å": "none (the nearest is O at 2.81)", "guest's_Bader_charge_e": 0.84, "cell's_moment_μB": 0, "lowest_empty_level": {"over_the_film's_valence_edge_eV": 3.38, "share_on_the_guest": 0.53}, "atoms_within_3.6_Å_of_the_guest_xyz": "O 2.73 -0.64 -0.14; O 0.45 2.82 -0.74; N -0.75 -2.38 -1.58; O -1.99 2.19 -0.75; O -2.90 0.39 0.92; O -0.69 -0.25 -3.31; Si 0.91 -2.96 -1.61; O 1.74 -1.82 -2.44; H -1.77 -2.70 1.51; Si -0.93 3.01 -1.67; H -3.06 -1.73 0.73"}, "cell 3": {"from_its_crystal_eV": 0.56, "charge_correction_in_that_eV": 0.38, "film's_bonds_changed": "none", "neighbours_Å": "none (the nearest is O at 2.78)", "guest's_Bader_charge_e": 0.88, "cell's_moment_μB": 0, "lowest_empty_level": {"over_the_film's_valence_edge_eV": 3.17, "share_on_the_guest": 0.61}, "atoms_within_3.6_Å_of_the_guest_xyz": "O 2.38 -1.36 -0.45; O -0.61 0.34 -2.70; O 2.92 0.74 0.89; O 1.36 -2.44 1.66; Si 3.46 -0.12 -0.42; O -0.49 2.92 -1.91; O 0.03 -2.07 -2.90; Si 2.22 -2.80 0.33"}}}, "+3": {"mean_from_its_crystal_eV": {"r²SCAN": 5.39, "r²SCAN+rVV10": 5.17, "PBEsol": 5.17}, "mean_from_the_free_atom_eV": {"r²SCAN": 3.31, "r²SCAN+rVV10": 2.82, "PBEsol": 2.78, "HSE06": 2.84, "DD-PBE0": 2.62}, "r²SCAN_lowest_sites": {"cell 1": {"from_its_crystal_eV": 6.3, "charge_correction_in_that_eV": 2.25, "film's_bonds_changed": {"broken": {"Si–N": 1, "Si–C": 1}, "made": {"Si–N": 1, "Si–O": 1, "C–N": 1}}, "neighbours_Å": "none (the nearest is O at 2.86)", "guest's_Bader_charge_e": 0.87, "cell's_moment_μB": 0, "lowest_empty_level": {"over_the_film's_valence_edge_eV": 2.67, "share_on_the_guest": 0.55}, "atoms_within_3.6_Å_of_the_guest_xyz": "O 2.28 1.62 -0.60; O -1.71 -1.25 -2.03; N -2.92 0.87 0.67; O 0.03 3.13 -0.92; H -3.08 0.16 1.38; N 0.17 0.41 -3.46; Si -0.61 -1.10 -3.25; O -1.09 -3.28 -0.66; H -3.40 -0.55 -0.79; O -1.69 1.93 -2.46"}, "cell 2": {"from_its_crystal_eV": 4.34, "charge_correction_in_that_eV": 2.09, "film's_bonds_changed": {"broken": {"Si–C": 3}, "made": {"Si–Si": 1, "Si–O": 1, "C–C": 1}}, "neighbours_Å": "none (the nearest is O at 2.83)", "cell's_moment_μB": 0, "atoms_within_3.6_Å_of_the_guest_xyz": "O 0.20 2.75 -0.66; N -0.80 -2.40 -1.52; O 2.90 -0.58 -0.11; O -3.02 0.32 0.77; O -0.81 -0.24 -3.25; O 1.67 -1.77 -2.35; O -2.40 2.34 -0.76; Si 0.86 -2.97 -1.55; H -1.82 -2.61 1.55"}, "cell 3": {"from_its_crystal_eV": 5.53, "charge_correction_in_that_eV": 2.56, "film's_bonds_changed": {"broken": {"Si–O": 1, "C–H": 1}, "made": {"Si–O": 1, "C–O": 1, "N–H": 1}}, "neighbours_Å": "none (the nearest is O at 2.74)", "guest's_Bader_charge_e": 0.89, "cell's_moment_μB": 0, "lowest_empty_level": {"over_the_film's_valence_edge_eV": 2.2, "share_on_the_guest": 0.61}, "atoms_within_3.6_Å_of_the_guest_xyz": "O -0.48 0.61 -2.63; O 2.52 -1.20 -0.35; O 1.42 -2.34 1.69; O 0.29 -1.75 -2.74; O 3.03 0.95 1.01; Si 3.54 0.10 -0.31; Si 2.38 -2.66 0.40"}}}}, "charges_with_no_value": {"+2": "In r²SCAN a hole lies in the film, or in a new bond between its anions, in most or all of the cells."}, "doubts": ["Some of these results are doubtful; see the notes after them."], "notes_on_the_results": {"doubts": ["At charge 0 in cell 2, in r²SCAN, r²SCAN+rVV10, PBEsol and HSE06, an electron lies in the film, away from the guest.", "At charge 0 in cell 2, in DD-PBE0, much of the spin lies in the film, away from the guest.", "At charge +3 in cell 2, in r²SCAN, r²SCAN+rVV10, PBEsol and HSE06, a hole lies in the film, or in a new bond between its anions."]}, "run_times": ["the guest's starting places, by geometry alone, 3 runs: 10 to 15 s each on 4 vCPUs (AMD EPYC 9755).", "relaxations with a learned potential, and not DFT, 24 runs (123 atoms): 4 to 31 s each on one shared H100.", "relaxations at each charge, in r²SCAN at the searches' cutoff, in our DFT code, 3 runs (123 atoms): 47 to 80 s each on one H100.", "single points in r²SCAN, then r²SCAN+rVV10, then PBEsol, with the search for lower states, in our DFT code, 12 runs (122 to 123 atoms): 45 to 363 s each on 8 vCPUs (AMD EPYC, AMD EPYC 9755).", "single points in HSE06, then DD-PBE0, with the search for lower states, in our DFT code, 3 runs (122 atoms): 16 to 19 s each on one H200.", "relaxations of the film with the guest taken out, in r²SCAN at the searches' cutoff, in our DFT code, 3 runs (122 atoms): 147 to 296 s each on 4 vCPUs (AMD EPYC 9755).", "single points in r²SCAN, with the search for lower states, in our DFT code, 3 runs (122 atoms): 49 to 87 s each on 8 vCPUs (AMD EPYC 9755).", "single points in HSE06, then DD-PBE0, with the search for lower states, in our DFT code, 9 runs (123 atoms): 16 to 45 s each on one H100.", "relaxations at each charge, in r²SCAN at the searches' cutoff, in our DFT code, 3 runs (123 atoms): 58 to 106 s each on 4 vCPUs (AMD EPYC 9755).", "the free atom in r²SCAN, in our DFT code (1 atoms): 1,729 s on 8 vCPUs (Intel Xeon).", "the free atom in r²SCAN+rVV10, in our DFT code (1 atoms): 663 s on 8 vCPUs (AMD EPYC).", "the free atom in PBEsol, in our DFT code (1 atoms): 1,357 s on 8 vCPUs (Intel Xeon).", "the free atom in HSE06, in our DFT code (1 atoms): 475 s on 8 vCPUs (Intel Xeon).", "the free atom in DD-PBE0, in our DFT code (1 atoms): 887 s on 8 vCPUs (Intel Xeon).", "the guest's own crystal, relaxed in r²SCAN, in our DFT code (2 atoms): 27 s on 8 vCPUs (AMD EPYC).", "the guest's own crystal, relaxed in r²SCAN+rVV10, in our DFT code (2 atoms): 35 s on 8 vCPUs (Intel Xeon).", "the guest's own crystal, relaxed in PBEsol, in our DFT code (2 atoms): 21 s on 8 vCPUs (Intel Xeon)."]}